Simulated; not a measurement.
{"material": "amorphous SiO₂/largely crystalline HfO₂ with an oxide layer of 50% Al and 50% Ba", "family": "dipole layers between amorphous silica and largely crystalline hafnia", "design": {"dopant": "Ba", "codopant": "Al", "share": 50}, "added_cations_1e14_per_cm2": {"Al": 3.63, "Ba": 3.63}, "method": "Learned potentials made this structure. NEP89 quenched the two films, and PET-MAD relaxed them, and then, with every mass set to 25 u, melted the middle of the stack at 5000 K, held it at 3200 K for 4.5 ps, cooled it to 1400 K in 9 ps and then to 100 K, and relaxed it. r²SCAN at 500 eV (PAW, Γ point, dipole correction) then relaxed it for up to 12 steps, towards 0.12 eV/Å. Atoms tagged 0 stayed where the potentials put them, and those tagged 2 moved as one body. The undoped stacks' and crystalline oxides' values were calculated beforehand in the DFT code, with the same PAW files. A threshold shift is the vacuum step of a blank, which is the same stack with a layer of HfO₂, less this stack's.", "check_against_measurements": "This method missed its check: for six elements, differences between mean shifts were 0.32 V off, where 0.25 was allowed and predicting no change gives 0.44. That supports a large change's direction, and not its size. The other quantities are unchecked. Measured with Al alone, in other stacks: +40 mV for each 10¹⁴/cm² (Suarez-Segovia et al., IEEE Electron Device Letters), and +0.12 V for 0.56 nm of its oxide (Zheng et al., IEEE Transactions on Electron Devices, 2022). No measured shift was compared for Ba.", "limits": "There is no silicon channel, gate metal or fixed charge, and the layer was put at the interface by hand. The potentials have no explicit long-range electrostatics. PET-MAD's energies favour large dipoles more than r²SCAN's do, so it probably exaggerates differences between layers. The slab's free faces can set its gap. The melt's height is fixed by an assumed volume for each oxide, which the added thickness mostly repeats.", "note": "This is one small glass. Its step scatters from glass to glass by 0.6 to 1.2 V, depending on the layer, so only the mean of many is a prediction. A state's shares are as the DFT code divides it among the atoms, and another division would give other shares.", "zero_of_the_shifts": "The blank only adds HfO₂ to HfO₂, which should shift nothing, yet its vacuum step lies 0.26 ± 0.05 V from that of the stack with no layer, for an unknown cause. So the zero of these shifts is unsure by about that much, and those from the blank were mostly more negative than the measured ones.", "threshold_shift_of_all_cells_V": {"mean": -0.695, "standard_error": 0.081, "cells": 128, "mean_from_the_stack_with_no_layer": -0.43}, "r2SCAN": {"vacuum_step_hafnia_less_silica_eV": -1.631, "slab_gap_eV": 2.971, "highest_filled_state_shares": {"Si": 0.04, "O": 0.94, "Hf": 0.0, "Ba": 0.01, "Al": 0.0}, "lowest_empty_state_shares": {"Si": 0.0, "O": 0.4, "Hf": 0.6, "Ba": 0.0, "Al": 0.0}, "threshold_shift_V": -0.152, "largest_force_left_eV_per_angstrom": 0.107, "dopants": {"Al": {"effective_coordination_number": 4.08, "oxygen_bond_angstrom": 1.774, "share_of_its_oxygens_on_Si": 0.62, "share_of_its_oxygens_on_Hf": 0.31}, "Ba": {"effective_coordination_number": 6.15, "oxygen_bond_angstrom": 2.738, "share_of_its_oxygens_on_Si": 0.68, "share_of_its_oxygens_on_Hf": 0.36}}, "Si_O_Si_bridges": 41, "oxygens_on_one_Si": 14, "O_O_bonds": 0}, "structure_from_the_learned_potentials": {"cell_angstrom": [10.5, 10.5, 29.0], "elements": "Si Si Si O O Si O Si O O O O O Si O Si O Si O O O Si O O Si O O O O O Si Si Si O Si Si O Si O O O O Si O Si O O O O O Si Si O O O Si Si O O O Si O O Si O O O O O O O O O O Hf O Hf Hf Hf O O Hf O O O O O O Hf Hf O Hf Hf O O Hf Hf O O Hf Hf Hf O O O Hf O Hf O Hf Hf O O O O O Hf O O Hf O O O O O O O O O O Hf O O O O O Hf O O Hf O O O Hf Ba Ba O Al O O O O O Ba O Ba O Al O Al Al O", "tags": "011111111000010101011101111100100011001111100111110000000001000010010111211122221121122112212122121221212111221211121122111121211211222121222221111111111111111111", "positions_angstrom": [[6.223, 4.49, 6.457], [5.967, 4.299, 9.524], [8.388, 2.72, 10.47], [3.335, 2.527, 12.231], [7.847, 9.783, 15.991], [1.342, 4.927, 13.469], [10.263, 4.903, 13.868], [1.288, 7.509, 14.734], [0.832, 7.165, 10.572], [4.187, 0.811, 5.806], [7.568, 8.087, 5.908], [6.368, 3.982, 7.985], [7.666, 4.291, 5.709], [3.977, 8.829, 11.51], [9.73, 7.758, 7.389], [4.506, 2.403, 11.198], [4.166, 2.169, 8.001], [7.147, 2.354, 12.94], [9.373, 4.705, 7.644], [8.531, 2.412, 12.049], [0.43, 0.105, 13.695], [10.22, 9.388, 12.935], [4.89, 8.663, 6.262], [10.371, 9.401, 11.292], [7.886, 8.799, 14.72], [5.693, 5.85, 9.998], [6.423, 8.74, 13.985], [7.018, 9.784, 10.815], [3.679, 10.112, 8.1], [10.27, 10.38, 7.117], [7.334, 10.454, 9.362], [9.988, 9.17, 8.131], [6.169, 7.696, 6.717], [6.127, 0.39, 8.282], [4.445, 6.768, 10.455], [1.625, 5.747, 10.444], [9.416, 6.224, 5.36], [9.2, 7.764, 5.854], [9.804, 3.269, 9.977], [2.105, 6.257, 14.066], [4.154, 7.218, 12.054], [0.251, 7.978, 13.562], [1.107, 8.76, 10.404], [8.571, 9.499, 8.808], [10.389, 3.931, 8.656], [4.567, 8.346, 10.049], [7.996, 1.422, 9.637], [7.379, 3.976, 10.253], [1.521, 4.966, 11.847], [8.407, 7.333, 15.034], [9.216, 4.729, 6.013], [3.746, 9.859, 6.48], [6.428, 7.874, 8.341], [5.076, 3.48, 5.852], [2.205, 9.547, 5.939], [0.645, 10.102, 5.784], [0.906, 2.618, 6.114], [0.977, 9.071, 8.751], [0.717, 1.18, 5.312], [3.125, 6.02, 9.936], [3.995, 2.358, 6.38], [5.842, 6.102, 6.419], [2.51, 2.918, 5.988], [4.596, 0.791, 8.763], [4.423, 1.01, 10.339], [0.59, 2.769, 7.734], [10.373, 3.712, 5.437], [2.427, 9.24, 11.199], [10.183, 8.895, 5.088], [4.649, 3.571, 10.077], [5.923, 2.567, 11.942], [0.951, 4.993, 9.205], [9.764, 4.644, 22.089], [4.602, 8.678, 19.869], [8.404, 5.601, 14.036], [2.626, 5.768, 18.011], [1.015, 0.509, 22.382], [6.264, 8.418, 23.479], [2.76, 3.171, 23.482], [6.264, 9.892, 22.09], [1.11, 3.109, 19.619], [9.874, 3.875, 19.963], [6.264, 1.919, 21.897], [1.117, 0.517, 20.249], [7.728, 8.63, 19.958], [4.512, 1.874, 23.854], [1.014, 1.88, 23.854], [4.889, 2.743, 14.694], [7.872, 5.43, 17.93], [9.764, 3.173, 23.482], [2.765, 9.894, 22.096], [9.372, 7.629, 19.893], [6.261, 3.17, 23.481], [0.708, 6.993, 16.131], [1.014, 7.128, 23.855], [9.767, 8.422, 23.483], [6.182, 2.374, 19.647], [2.764, 1.922, 21.896], [7.531, 1.95, 16.337], [4.514, 0.508, 22.381], [4.512, 5.756, 22.375], [6.269, 3.502, 15.911], [6.267, 7.168, 21.892], [4.78, 5.834, 20.244], [8.01, 1.875, 23.853], [0.632, 10.278, 18.389], [6.118, 6.495, 18.093], [2.658, 1.912, 19.829], [8.015, 7.125, 23.848], [1.013, 5.761, 22.379], [6.066, 7.438, 19.885], [1.01, 4.322, 23.908], [9.269, 0.355, 18.294], [2.797, 1.085, 14.71], [0.594, 8.309, 18.866], [4.512, 4.316, 23.903], [0.733, 6.264, 18.01], [0.376, 5.808, 20.06], [9.77, 1.924, 21.898], [2.765, 8.42, 23.481], [2.766, 0.53, 18.302], [9.802, 4.511, 18.02], [8.634, 9.387, 13.309], [4.574, 0.955, 20.287], [8.012, 4.317, 23.904], [8.093, 5.868, 20.169], [9.766, 9.894, 22.095], [9.114, 6.981, 18.015], [6.349, 0.734, 18.388], [6.263, 4.641, 22.089], [4.548, 10.092, 18.588], [8.092, 2.882, 19.954], [4.515, 7.123, 23.848], [2.763, 7.171, 21.895], [9.775, 7.174, 21.896], [4.197, 3.214, 19.229], [8.013, 5.756, 22.377], [0.741, 0.199, 16.432], [2.761, 4.644, 22.093], [8.014, 0.506, 22.382], [4.516, 9.564, 23.906], [8.013, 9.566, 23.907], [1.016, 9.57, 23.912], [4.449, 5.046, 18.372], [9.99, 2.293, 15.214], [4.596, 7.094, 15.271], [4.742, 9.054, 16.988], [1.644, 10.375, 14.989], [7.624, 5.043, 15.981], [4.782, 4.82, 16.386], [6.978, 0.846, 13.449], [4.774, 9.842, 12.428], [2.335, 8.739, 14.93], [5.102, 0.205, 15.179], [7.424, 3.537, 14.033], [8.07, 7.046, 10.018], [6.422, 3.806, 18.138], [6.589, 9.859, 12.528], [7.733, 6.202, 12.424], [7.838, 0.493, 17.308], [3.281, 2.567, 13.975], [1.939, 3.659, 14.235]]}, "structure_after_r2SCAN": {"cell_angstrom": [10.5, 10.5, 29.0], "elements": "Si Si Si O O Si O Si O O O O O Si O Si O Si O O O Si O O Si O O O O O Si Si Si O Si Si O Si O O O O Si O Si O O O O O Si Si O O O Si Si O O O Si O O Si O O O O O O O O O O Hf O Hf Hf Hf O O Hf O O O O O O Hf Hf O Hf Hf O O Hf Hf O O Hf Hf Hf O O O Hf O Hf O Hf Hf O O O O O Hf O O Hf O O O O O O O O O O Hf O O O O O Hf O O Hf O O O Hf Ba Ba O Al O O O O O Ba O Ba O Al O Al Al O", "tags": "011111111000010101011101111100100011001111100111110000000001000010010111211122221121122112212122121221212111221211121122111121211211222121222221111111111111111111", "positions_angstrom": [[6.223, 4.49, 6.457], [5.963, 4.295, 9.523], [8.384, 2.712, 10.465], [3.25, 2.535, 12.16], [7.731, 9.739, 15.939], [1.171, 4.824, 13.406], [10.089, 4.839, 13.771], [1.129, 7.397, 14.658], [0.853, 7.14, 10.556], [4.187, 0.811, 5.806], [7.568, 8.087, 5.908], [6.368, 3.982, 7.985], [7.666, 4.291, 5.709], [3.94, 8.812, 11.492], [9.73, 7.758, 7.389], [4.453, 2.388, 11.168], [4.166, 2.169, 8.001], [7.089, 2.296, 12.906], [9.373, 4.705, 7.644], [8.49, 2.388, 12.048], [0.282, -0.004, 13.635], [10.092, 9.285, 12.862], [4.89, 8.663, 6.262], [10.296, 9.327, 11.233], [7.777, 8.723, 14.693], [5.688, 5.845, 10.004], [6.321, 8.672, 13.964], [6.995, 9.761, 10.788], [3.679, 10.112, 8.1], [10.27, 10.38, 7.117], [7.331, 10.447, 9.352], [9.988, 9.17, 8.131], [6.169, 7.696, 6.717], [6.127, 0.39, 8.282], [4.424, 6.737, 10.471], [1.606, 5.706, 10.43], [9.416, 6.224, 5.36], [9.2, 7.764, 5.854], [9.799, 3.28, 9.984], [1.955, 6.134, 14.022], [4.133, 7.21, 12.064], [0.123, 7.866, 13.454], [1.088, 8.736, 10.391], [8.571, 9.499, 8.808], [10.389, 3.931, 8.656], [4.494, 8.306, 10.025], [8.004, 1.411, 9.633], [7.362, 3.959, 10.265], [1.405, 4.883, 11.796], [8.349, 7.283, 14.998], [9.216, 4.729, 6.013], [3.746, 9.859, 6.48], [6.428, 7.874, 8.341], [5.076, 3.48, 5.852], [2.205, 9.547, 5.939], [0.645, 10.102, 5.784], [0.906, 2.618, 6.114], [0.977, 9.071, 8.751], [0.717, 1.18, 5.312], [3.129, 5.934, 9.987], [3.995, 2.358, 6.38], [5.842, 6.102, 6.419], [2.51, 2.918, 5.988], [4.596, 0.791, 8.763], [4.376, 0.99, 10.327], [0.59, 2.769, 7.734], [10.373, 3.712, 5.437], [2.386, 9.232, 11.215], [10.183, 8.895, 5.088], [4.645, 3.563, 10.065], [5.871, 2.491, 11.913], [0.96, 4.996, 9.157], [9.472, 4.574, 21.973], [4.34, 8.628, 19.773], [8.235, 5.543, 14.013], [2.333, 5.671, 17.935], [0.723, 0.438, 22.266], [5.972, 8.347, 23.363], [2.468, 3.1, 23.366], [5.972, 9.821, 21.974], [0.83, 3.015, 19.468], [9.605, 3.782, 19.852], [5.971, 1.848, 21.781], [0.854, 0.435, 20.144], [7.439, 8.569, 19.829], [4.22, 1.804, 23.738], [0.722, 1.809, 23.738], [4.701, 2.657, 14.61], [7.583, 5.364, 17.858], [9.471, 3.102, 23.366], [2.473, 9.824, 21.98], [9.08, 7.563, 19.78], [5.968, 3.099, 23.365], [0.487, 6.888, 16.029], [0.722, 7.057, 23.739], [9.475, 8.351, 23.367], [5.891, 2.303, 19.537], [2.472, 1.851, 21.78], [7.308, 1.904, 16.273], [4.221, 0.437, 22.265], [4.219, 5.685, 22.259], [6.042, 3.45, 15.83], [5.975, 7.097, 21.776], [4.494, 5.763, 20.133], [7.717, 1.804, 23.737], [0.394, 10.186, 18.29], [5.819, 6.423, 17.982], [2.386, 1.831, 19.714], [7.722, 7.054, 23.732], [0.721, 5.69, 22.263], [5.78, 7.363, 19.769], [0.718, 4.251, 23.792], [9.058, 0.345, 18.223], [2.648, 0.964, 14.597], [0.306, 8.226, 18.759], [4.22, 4.245, 23.787], [0.448, 6.175, 17.909], [0.072, 5.72, 19.958], [9.478, 1.853, 21.782], [2.472, 8.349, 23.365], [2.506, 0.446, 18.197], [9.509, 4.433, 17.912], [8.497, 9.283, 13.224], [4.299, 0.886, 20.172], [7.72, 4.246, 23.788], [7.778, 5.82, 20.055], [9.474, 9.823, 21.979], [8.825, 6.906, 17.905], [6.106, 0.66, 18.29], [5.971, 4.571, 21.973], [4.294, 10.022, 18.474], [7.793, 2.842, 19.844], [4.223, 7.052, 23.732], [2.47, 7.1, 21.779], [9.482, 7.103, 21.78], [3.918, 3.139, 19.126], [7.72, 5.686, 22.261], [0.55, 0.104, 16.338], [2.468, 4.573, 21.977], [7.721, 0.435, 22.266], [4.224, 9.494, 23.79], [7.72, 9.495, 23.791], [0.724, 9.499, 23.796], [4.156, 4.967, 18.264], [9.796, 2.166, 15.083], [4.479, 6.996, 15.164], [4.55, 8.989, 16.89], [1.495, 10.268, 14.928], [7.275, 5.086, 15.89], [4.491, 4.722, 16.285], [6.955, 0.794, 13.431], [4.765, 9.829, 12.378], [2.166, 8.628, 14.877], [4.976, 0.132, 15.079], [7.297, 3.478, 14.007], [8.044, 7.062, 10.046], [6.137, 3.725, 18.022], [6.592, 9.793, 12.506], [7.557, 6.176, 12.424], [7.625, 0.46, 17.245], [3.099, 2.472, 13.893], [1.721, 3.52, 14.153]]}, "run_times": ["melt and quench of 2 cells with the learned potential PET-MAD, 64 runs (162 atoms): 2,515 to 5,271 s each on 4 vCPUs (AMD EPYC, Intel Xeon).", "r²SCAN relaxation, 128 runs (162 atoms): 84 to 915 s each on 16 vCPUs (AMD EPYC, Intel Xeon).", "HSE06 single point, 4 runs (162 atoms): 379 to 1,149 s each on 16 vCPUs (AMD EPYC, Intel Xeon)."]}